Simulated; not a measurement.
{"fragment": "SiHF", "formula": "SiHF", "face": "Ir(100)", "about": "Part of a network of reactions for the thermal atomic layer deposition of Ir on itself. The slab was cut from the crystal at rev-vdW-DF2's lattice (a = 3.859 Å), and is 7.7 Å thick, with its lowest 60% of atoms held. In rev-vdW-DF2 its surface energy is 22% above that of the lowest face that was tried, (111). In rev-vdW-DF2's tests of this slab with Cl, CO and an adatom, a finer k-mesh than the energies' moved an energy of adsorption by up to 0.009 eV (0.5%), a wider cell (where the site was the same) by 0.02 eV (0.9%), and more held layers by 0.06 eV (3.3%), where the percentages are of those energies' mean size. This face is as it was cut. A real clean Ir(100) takes on a denser, nearly hexagonal top layer, which many adsorbates undo, and which wasn't calculated.", "method": "Plane-wave PAW DFT. rev-vdW-DF2 made the structures and vibrations, from starts that learned potentials proposed, and r²SCAN+rVV10, optB88-vdW and RPBE are single points on those structures. optB88-vdW is close kin to rev-vdW-DF2, so their agreement shows little, and RPBE has no dispersion, so it binds large fragments too weakly. A star marks what is adsorbed. Each fragment is alone in its cell on a clean face, where a film that grows is crowded and rough. Energies are electronic, with no zero-point energy unless they say so. The slab is Ir80, with its lowest 48 atoms held, in a cell of 1.19 nm² by 25 Å, with a dipole correction. Its k-mesh is 2×2 shifted for structures and 3×3 shifted for energies, which are extrapolated from a Gaussian smearing of 0.2 eV. Each energy had a search for lower electronic states. rev-vdW-DF2's also tested for a magnet, and the other methods have spin only where it found one. Free molecules and solids were relaxed in rev-vdW-DF2 too, in cells and meshes of their own, and each method has one cutoff for them and the slab. Atoms count as bonded within 1.22 times the sum of their covalent radii plus 0.1 Å, and hollows of different stacking aren't told apart. Wavenumbers are with the slab held still, so by the reduced mass the stretch of a bond to one of its atoms is too low, by up to about half where that atom is much the lighter.", "search": "The learned potential PET-MAD relaxed 40 starts, which were made by docking it at random sites. It then tried 16 changes to the lowest. Another learned potential relaxed 96 more starts. DFT relaxed 1 of the proposed structures.", "known_errors": ["Against 9 binding energies of H, O and small molecules on Ru, Rh and Ir, derived from measurements, the mean absolute error was 0.33 eV (29% of the mean size) in rev-vdW-DF2, 0.49 (43%) in r²SCAN+rVV10, 0.33 (29%) in optB88-vdW and 0.29 (25%) in RPBE. In rev-vdW-DF2, all of them were too strong. RPBE's error is mostly that of NH₃ and two alkanes, which it binds too weakly or not at all. In rev-vdW-DF2, 7 differences between them of over 0.2 eV (0.61 on average) were 25% off, and 100% had the right sign. So rev-vdW-DF2 missed our pass mark (0.2 eV and 25%, with differences under 50% off and 85% right in sign). Trends between faces are barely tested. No measured case had a halogen, a precursor or a large ligand, or was on Mo or a compound.", "A random 75 early fragments were searched again, about three times as hard and from another seed. In rev-vdW-DF2 that found a state over 0.1 eV lower (3% of a mean formation energy) in 6 of them, by at most 0.8 eV. The larger ones among them had had about 50 to 65 starts on PET-MAD, where later ones have 112."], "first_starts_that_became_something_else_on_PET-MAD": {"SiF* + H*": 31}, "formation_energy_eV": {"reaction": "HF(g) + SiH4(g) → SiHF* + 2 H2(g)", "rev-vdW-DF2": -3.18, "r²SCAN+rVV10": -3.47, "optB88-vdW": -3.17, "RPBE": -2.59, "range": "0.88 eV, 28% of their mean size (0.30 eV without RPBE)", "signs": "agree"}, "in_rev-vdW-DF2": {"bonded": "Si to 2 Ir", "bonds_to_the_slab_Å": {"Si2–Ir(s)": [2.38, 2.38]}, "own_bonds_Å": {"F1–Si2": 1.61, "Si2–H3": 1.49}, "bader_charge_e": 0.7, "bader_charges_e": {"F1": -0.85, "Si2": 2.17, "H3": -0.62}, "work_function_eV": {"clean": 5.81, "with_it": 5.88}, "d_band_centre_of_the_bonded_atoms_when_clean_eV": -2.02, "largest_move_of_a_slab_atom_Å": 0.04, "wavenumbers_cm-1": "34 100 175 218 350 511 794 824 2123", "structure_Å": "F1 0.00 0.00 3.03; Si2 0.00 1.22 1.97; H3 0.00 2.43 2.85; Ir(s) -1.37 1.02 0.04; Ir(s) 1.37 1.02 0.04"}, "run_times": ["a search for a fragment's poses with the learned potential PET-MAD (83 atoms): 304 s on 16 vCPUs (Intel Xeon).", "relaxations with a learned potential, and not DFT (83 atoms): 12 s on one shared H100.", "rev-vdW-DF2 relaxation of a slab, 2 runs (80 to 83 atoms): 58 to 110 s each on 16 vCPUs (AMD EPYC, Intel Xeon).", "rev-vdW-DF2 single point on a slab, with a search for lower electronic states, 3 runs (80 to 83 atoms): 29 to 1,599 s each on 16 vCPUs (AMD EPYC, Intel Xeon).", "r²SCAN+rVV10 single point on a slab, with a search for lower electronic states, 2 runs (80 to 83 atoms): 193 to 374 s each on 16 vCPUs (AMD EPYC, Intel Xeon).", "optB88-vdW single point on a slab, with a search for lower electronic states, 2 runs (80 to 83 atoms): 49 to 78 s each on 16 vCPUs (AMD EPYC).", "RPBE single point on a slab, with a search for lower electronic states, 2 runs (80 to 83 atoms): 56 to 76 s each on 16 vCPUs (AMD EPYC).", "rev-vdW-DF2 force constants of an adsorbate by finite differences in the DFT code (83 atoms): 316 s on 16 vCPUs (AMD EPYC)."]}